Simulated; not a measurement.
{"formula": "Zr2MnPd9", "space_group": "P4/mmm", "property": "electric field gradients and quadrupole couplings", "method": {"name": "r²SCAN", "program": "our DFT code", "known_error": "In our tests on 74 crystals, none a known magnet or with a U, 83 quadrupole couplings lay typically 10% from the measured ones, but small ones can be far off, and in four salts with nearly degenerate d orbitals Fe's Mössbauer splittings were mostly 1.6 to 3 times too large."}, "notes": ["The gradients are for atoms at rest. Vzz is the tensor's principal value of largest size. A coupling is the size of eQVzz/h, for the isotope's tabulated quadrupole moment Q (Stone, IAEA, INDC(NDS)-0833, 2021). A site's number counts its element's sites in the structure's order.", "The gradients are those of the magnetic state, whose order, uneven filling of the orbitals or slight distortion can give a site a gradient or an asymmetry that the structure's symmetry forbids. Where it makes a site's atoms differ, the largest is given. An NQR line leaves out the hyperfine field of that order, which would split it.", "The remaining notes are on the crystal's structure and ground state.", "r²SCAN can give a metal moments that are too large, or that the real one lacks, and can choose the wrong order."], "caution": "Some of these results are doubtful; see the notes after them.", "structure": {"cell": {"a": 3.976, "c": 11.883}, "sites": [["Zr", "2g", 0, 0, 0.3268], ["Mn", "1a", 0, 0, 0], ["Pd", "1c", 0.5, 0.5, 0], ["Pd", "2e", 0, 0.5, 0.5], ["Pd", "2h", 0.5, 0.5, 0.3332], ["Pd", "4i", 0, 0.5, 0.1649]], "relaxed_in": "r²SCAN", "starting_structure": "a calculated one from the Alexandria database"}, "values": {"sites": {"Zr": {"Vzz_1e21_V_per_m2": -0.1, "asymmetry": 0.0, "isotope": "91Zr", "quadrupole_coupling_size_MHz": 0.42, "highest_NQR_line_MHz": 0.126}, "Mn": {"Vzz_1e21_V_per_m2": 0.48, "asymmetry": 0.0, "Vzz_axis": "along c", "isotope": "55Mn", "quadrupole_coupling_size_MHz": 3.84, "highest_NQR_line_MHz": 1.15}, "Pd1": {"Vzz_1e21_V_per_m2": -4.24, "asymmetry": 0.0, "isotope": "105Pd", "quadrupole_coupling_size_MHz": 67.7, "highest_NQR_line_MHz": 20.3}, "Pd2": {"Vzz_1e21_V_per_m2": -9.01, "asymmetry": 0.22, "isotope": "105Pd", "quadrupole_coupling_size_MHz": 144, "highest_NQR_line_MHz": 42.7}, "Pd3": {"Vzz_1e21_V_per_m2": -9.94, "asymmetry": 0.0, "isotope": "105Pd", "quadrupole_coupling_size_MHz": 159, "highest_NQR_line_MHz": 47.6}, "Pd4": {"Vzz_1e21_V_per_m2": -7.66, "asymmetry": 0.13, "isotope": "105Pd", "quadrupole_coupling_size_MHz": 122, "highest_NQR_line_MHz": 36.5}}}, "ground_state": {"method": "r²SCAN", "program": "our DFT code", "energy_above_hull_meV_per_atom": 0, "magnetic_order": "ferromagnetic"}, "notes_on_the_results": {"notes": ["At Mn, a coarser mesh of k-points changes the gradient by 17%.", "By Löwdin's projections, Mn's d orbitals hold 5.40 electrons, and dxy + dx²−y² − (dxz + dyz)/2 − dz² is 0.00, with z along the axis of Vzz. These counts move charge from anions to cations, so they compare only between sites with like neighbours, and to about 0.03 electron. A positive imbalance makes Vzz more positive, but uneven p orbitals, which aren't counted, often outweigh it.", "The gradient at Pd1, Pd2, Pd3 and Pd4 is what is left of large parts that cancel. In our repeats of gradients over 0.3 × 10²¹ V/m² that passed our other checks, our DFT code's and VASP's sizes differed by over a quarter at 3 of 36 sites of Pd and 12 of 55 of Pt.", "At Zr, Pd1, Pd2, Pd3 and Pd4, a coarser mesh of k-points may change the gradient by up to a quarter, or by 0.04 × 10²¹ V/m² where it is small."]}, "run_times": {"this_property": ["Our DFT code, r²SCAN single point with electric field gradients, 2 runs (12 atoms, spin-polarised): 31 s (486 k-points) and 49 s (1,014 k-points) on 16 vCPUs (AMD EPYC).", "Our DFT code, r²SCAN single point (12 atoms, 648 k-points, spin-polarised): 35 s on 16 vCPUs (AMD EPYC).", "Together these used 31 vCPU-minutes."]}}